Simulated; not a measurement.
{"formula": "YZnIn", "space_group": "P6_3mc", "property": "relaxed structure and formation energy", "method": {"name": "r²SCAN", "program": "dft", "known_error": "On alloys and other crystals with few anions or none in our tests, it missed measured formation enthalpies by 0.05 eV per atom and volumes by 1.5% on average. Its competing phases and elements may have used one too. Put on one zero, their energies agreed within 0.13 meV per atom in nine of ten, but about one magnetic run in fifty ended in another state."}, "notes": ["A learned potential took the relaxation's first steps, and DFT finished it. No distortion of lower symmetry was looked for, except any that an order of spins or orbitals brings, so the crystal may be unstable against one.", "The hull is built from a list of measured and predicted phases of these elements, in the same method. Most of those were relaxed by a learned potential and then loosely by DFT, which in a few left the potential's cell as it was.", "In our tests the cohesive energies of 22 transition metals missed by 0.4 eV per atom on average, and a compound carries its elements' errors in proportion.", "The states at the Fermi level are averaged over about 0.1 eV.", "The formation energy is relative to hcp Y (ferromagnetic in r²SCAN, unlike the real metal; the moments lower that metal by about 40 meV per Y atom), hcp Zn and tetragonal In."], "values": {"formation_energy_eV_per_atom": -0.593, "energy_above_hull_meV_per_atom": 0, "cohesive_energy_eV_per_atom": 3.26, "band_gap_eV": 0.0, "states_at_fermi_level_per_eV_per_atom": 0.14, "unenhanced_sommerfeld_coefficient_mJ_per_K2_per_mol_of_atoms": 0.32, "density_g_per_cm3": 6.59, "volume_Å3_per_atom": 22.61, "magnetic_order": "none", "dimensions_of_bonding": 3, "is_polar": true, "nearest_neighbours_Å": {"Zn–In": 2.74, "Y–Zn": 3.02}, "neighbours": {"Y": "6 Zn (3 at 3.02 and 3 at 3.50 Å), 6 In (3 at 3.13 and 3 at 3.35 Å) and 2 Y at 3.67 Å", "Zn": "4 In (3 at 2.74 and 1 at 3.06 Å) and 6 Y (3 at 3.02 and 3 at 3.50 Å)", "In": "4 Zn (3 at 2.74 and 1 at 3.06 Å) and 6 Y (3 at 3.13 and 3 at 3.35 Å)"}, "lowest_mixture_of_other_formulas": [{"formula": "Y3Zn4In2", "space_group": "C2/m", "share_of_atoms": 0.538, "formation_energy_eV_per_atom": -0.513, "structure_is_from": "Alexandria"}, {"formula": "Y3In5", "space_group": "Pnma", "share_of_atoms": 0.342, "formation_energy_eV_per_atom": -0.621, "structure_is_from": "the Materials Project"}, {"formula": "Y3Zn11", "space_group": "Immm", "share_of_atoms": 0.12, "formation_energy_eV_per_atom": -0.381, "structure_is_from": "the Materials Project"}], "energy_above_that_mixture_meV_per_atom": -59}, "structure": {"cell": {"a": 4.618, "c": 7.343}, "sites": [["Y", "2a", 0, 0, 0], ["Zn", "2b", "1/3", "2/3", 0.1923], ["In", "2b", "1/3", "2/3", 0.776]], "relaxed_in": "r²SCAN", "before_relaxation": {"source": "a guess, made by putting other elements into another crystal's structure, and relaxing or resizing it with learned potentials", "space_group": "P6_3mc", "cell": {"a": 4.611, "c": 7.334}, "sites": [["Y", "2a", 0, 0, 0], ["Zn", "2b", "1/3", "2/3", 0.1977], ["In", "2b", "1/3", "2/3", 0.7727]]}}, "notes_on_the_results": {"notes": ["Another structure of this formula, one built by analogy with a form of DyZnIn, in space group P6_3/mmc, lies 47 meV per atom above the crystal.", "The relaxed crystal is itself among the listed phases, one built by analogy with a form of ErZnGa.", "No lower state came from starting with parallel spins.", "Its electrons could fill whole bands, but these overlap the next by at least 0.92 eV."]}, "run_times": {"relaxation_and_ground_state": ["The learned potential PET-MAD, first guess at the structure, which DFT may not use (6 atoms): 11 s on 4 vCPUs (Intel Xeon).", "r²SCAN single point, 5 runs (6 atoms): from 7 s (320 k-points, light settings) to 16 s (847 k-points) on 4 vCPUs (AMD EPYC), summing to 59 s.", "r²SCAN relaxation (6 atoms, 320 k-points, 5 steps): 20 s on 4 vCPUs (AMD EPYC).", "r²SCAN single point with band energies (6 atoms, 486 k-points, bands at 138 k-points): 22 s on 4 vCPUs (AMD EPYC).", "Together these used 7.5 vCPU-minutes."]}}